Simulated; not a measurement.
{"formula": "Ru2MnGa", "space_group": "Fm-3m", "property": "relaxed structure and ground state", "method": {"name": "LDA", "program": "dft", "in_general": "The crystal is relaxed with density functional theory in a plane-wave PAW code, using LDA, the local density approximation, with spin. DFT starts from a learned potential's guess (PET-MAD or PET-OMat) where that lies near the starting structure, and from the starting structure too where the guess goes far. A few collinear magnetic orders are tried wherever a moment survives, and the relaxation keeps the starting symmetry unless such an order lowers it. All this is at 0 K, for perfectly ordered crystals, without zero-point energy, spin–orbit coupling, a Hubbard U or long-range dispersion forces.", "caveats": ["Its PAW files were made for PBE, and in tests two programs' LDA formation energies typically differed by 0.01 eV per atom, and by 0.02 in oxides."]}, "values": {"volume_Å3_per_atom": 12.6, "density_g_per_cm3": 10.77, "formation_energy_eV_per_atom": -0.17, "band_gap_eV": 0.0, "magnetic_order": "antiferromagnetic", "net_spin_moment_μB_per_formula_unit": 0.0, "largest_atomic_spin_moment_μB": 2.36}, "structure": {"cell": {"a": 5.863}, "sites": [["Ru", "8c", 0.25, 0.25, 0.25], ["Mn", "4a", 0, 0, 0], ["Ga", "4b", 0.5, 0.5, 0.5]], "relaxed_in": "LDA", "starting_structure": "a calculated one from the Materials Cloud three-dimensional crystals database, as copied in the data set Massive Atomic Diversity", "before_relaxation": {"space_group": "Fm-3m", "cell": {"a": 5.913}, "sites": [["Ru", "8c", 0.25, 0.25, 0.25], ["Mn", "4a", 0, 0, 0], ["Ga", "4b", 0.5, 0.5, 0.5]]}}, "notes_on_the_results": {"notes": ["Relaxed Ru₂MnGa: space group Fm-3m, 4 atoms in the primitive cell, 12.60 Å³ per atom, 10.77 g/cm³", "Neighbours: Ru has 4 Ga at 2.54 Å, 4 Mn at 2.54 Å and 6 Ru at 2.93 Å. Mn has 8 Ru at 2.54 Å and 6 Ga at 2.93 Å. Ga has 8 Ru at 2.54 Å and 6 Mn at 2.93 Å.", "Formation energy: −0.170 eV per atom, from hcp Ru (space group P6_3/mmc), α-Mn (space group I-43m) and α-Ga (space group Cmce).", "Magnetism: antiferromagnetic, with no net moment. Spins are opposed in half of the Mn–Mn pairs at 4.15 Å and in all at 5.86 Å. The spins form alternating (111) layers, 3.4 Å apart. The moments within atomic spheres, whose radii are about 0.4 of each atom's shortest bond and so grow with it, are Mn ±2.36 μB.", "This is the lowest state found from eight collinear starts. On the structure relaxed from parallel spins, rougher runs with fewer k-points give the states these energies in meV per Mn, by the share of Mn–Mn pairs that are opposed: this order (half at 4.15 Å and all at 5.87 Å), −50; 2/3 at 4.15 Å and 1/3 at 5.87 Å, −32; 2/3 at 4.15 Å and none at 5.87 Å, −22; parallel, 0. With each relaxed and with the full k-points, this state lies 47 meV per Mn below parallel spins. The list leaves out the state without moments, which lies at +637.", "This order strains the crystal by up to 0.2%, which is averaged out in the structure above.", "Band gap (LDA): none, so it is a metal. The density of states at the Fermi level, averaged over about 0.1 eV, is 0.33 per eV per atom."]}, "run_times": {"this_calculation": ["LDA single point, 12 runs: from 3 s (4 atoms, 9×9×9 k-mesh, light settings) to 31 s (16 atoms, 216 k-points, spin-polarised, light settings) on 4 vCPUs, summing to 2.4 min.", "LDA relaxation, 2 runs (4 atoms, spin-polarised): 9 s (16×16×16 k-mesh, 3 steps) and 13 s (9×9×9 k-mesh, 5 steps) on 4 vCPUs.", "LDA relaxation (8 atoms, 392 k-points, spin-polarised, 5 steps): 9 s on 16 vCPUs (AMD EPYC).", "LDA single point with band energies (8 atoms, 864 k-points, bands at 213 k-points, spin-polarised): 9 s on 16 vCPUs (AMD EPYC).", "Together these used 16 vCPU-minutes."]}}